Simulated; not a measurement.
{"formula": "Ca3MoO6", "space_group": "P2_1/c", "property": "phonon spectrum", "method": {"name": "harmonic phonons by finite displacements in r²SCAN", "program": "The DFT code for the forces and phonopy 4.13 for the interpolation, with our own scripts for the force constants and sums", "known_error": "In our tests of r²SCAN on insulators without moments, the highest optical frequency at Γ, without any longitudinal shift, was typically 1.3% from the measured one (91 crystals) and the entropy at 298 K 1.2% (62), with nine in ten within about 6 and 4%, but one soft polar mode was 30% too low."}, "notes": ["The force constants are from frozen waves at 8 distinct wavevectors, on a superlattice that is at least 11 Å across.", "The LO–TO splitting is from Born charges and ε∞ found by perturbation theory with r²SCAN.", "The sums over the modes are given whether or not the crystal survives to each temperature, and leave out anharmonicity and thermal expansion.", "An instability between the calculated wavevectors could be missed, as could a weak one to a uniform strain.", "The Debye temperature is that of a Debye spectrum with the same mean frequency, and can lie far from the usual one, which rests on the sound waves.", "The dispersion's lines are in the reciprocal axes of the conventional cell, and run from Γ up to the wave that doubles the primitive cell. A point with * is interpolated, which is least sure for the lowest branches, and can make a real mode imaginary. At ζ = 0 the longitudinal modes have their shift for that direction.", "Wavevectors q are in the reciprocal axes of the conventional cell.", "The remaining notes are on the crystal's structure and ground state.", "The gap in r²SCAN is typically 20 to 30% too narrow, by our tests."], "caution": "The crystal's structure or ground state is in some doubt; see the notes after the results.", "structure": {"cell": {"a": 5.513, "b": 5.811, "c": 9.677, "beta": 124.51}, "sites": [["Ca", "2a", 0, 0, 0], ["Ca", "4e", 0.2262, 0.0601, 0.7433], ["Mo", "2d", 0.5, 0, 0.5], ["O", "4e", 0.1657, 0.1753, 0.4492], ["O", "4e", 0.2607, 0.725, 0.4279], ["O", "4e", 0.3914, 0.054, 0.2753]], "relaxed_in": "r²SCAN", "starting_structure": "a calculated one from the Alexandria database"}, "values": {"has_imaginary_modes": false, "highest_frequency_cm-1": 785, "optical_frequencies_at_gamma_cm-1": [85, 90, 123, 123, 128, 134, 140, 147, 164, 176, 178, 192, 192, 193, 208, 212, 219, 227, 228, 246, 251, 256, 262, 267, 268, 274, 287, 289, 302, 306, 316, 329, 350, 356, 368, 369, 412, 421, 422, 435, 447, 452, 460, 463, 480, 519, 526, 537, 541, 566, 567, 572, 583, 613, 654, 779, 780], "frequencies_at_zone_boundary_cm-1": {"q = (1/2, 0, 0)": [60, 93, 97, 99, 100, 107, 107, 115, 123, 126, 150, 164, 173, 177, 186, 192, 197, 203, 225, 228, 232, 236, 238, 253, 259, 268, 281, 290, 292, 299, 311, 315, 319, 321, 321, 329, 365, 375, 387, 388, 419, 424, 438, 446, 446, 465, 483, 490, 526, 542, 545, 546, 563, 566, 578, 579, 715, 726, 783, 784], "q = (1/2, 1/2, 1/2)": [64, 64, 98, 98, 114, 114, 125, 125, 135, 135, 158, 158, 161, 161, 182, 182, 186, 186, 205, 205, 222, 222, 232, 232, 256, 256, 267, 267, 295, 295, 308, 308, 312, 312, 349, 349, 406, 406, 409, 409, 415, 415, 435, 435, 463, 463, 477, 477, 543, 543, 558, 558, 564, 564, 620, 620, 660, 660, 780, 780], "q = (0, 0, 1/2)": [70, 70, 79, 79, 100, 100, 123, 123, 153, 153, 157, 157, 175, 175, 198, 198, 208, 208, 222, 222, 222, 222, 239, 239, 256, 256, 273, 273, 284, 284, 304, 304, 316, 316, 345, 345, 370, 370, 396, 396, 437, 437, 447, 447, 458, 458, 468, 468, 531, 531, 548, 548, 571, 571, 580, 580, 707, 707, 780, 780], "q = (0, 1/2, 1/2)": [84, 84, 87, 87, 110, 110, 130, 130, 132, 132, 147, 147, 176, 176, 199, 199, 203, 203, 212, 212, 238, 238, 267, 267, 270, 270, 281, 281, 296, 296, 310, 310, 313, 313, 334, 334, 364, 364, 383, 383, 426, 426, 444, 444, 450, 450, 483, 483, 527, 527, 551, 551, 568, 568, 581, 581, 722, 722, 781, 781], "q = (0, 1/2, 0)": [84, 84, 88, 88, 113, 113, 134, 134, 142, 142, 149, 149, 164, 164, 188, 188, 203, 203, 221, 221, 225, 225, 259, 259, 268, 268, 274, 274, 290, 290, 304, 304, 331, 331, 343, 343, 376, 376, 381, 381, 426, 426, 437, 437, 465, 465, 473, 473, 531, 531, 557, 557, 574, 574, 584, 584, 711, 711, 781, 781], "q = (1/2, 1/2, 0)": [86, 86, 103, 103, 112, 112, 128, 128, 134, 134, 146, 146, 161, 161, 175, 175, 188, 188, 204, 204, 223, 223, 247, 247, 258, 258, 276, 276, 294, 294, 315, 315, 334, 334, 349, 349, 390, 390, 404, 404, 418, 418, 433, 433, 459, 459, 477, 477, 540, 540, 544, 544, 585, 585, 608, 608, 672, 672, 781, 781], "q = (1/2, 0, 1/2)": [86, 86, 97, 97, 105, 105, 116, 116, 127, 127, 149, 149, 177, 177, 181, 181, 203, 203, 217, 217, 240, 240, 244, 244, 268, 268, 276, 276, 296, 296, 303, 303, 316, 316, 334, 334, 375, 375, 394, 394, 424, 424, 435, 435, 467, 467, 474, 474, 539, 539, 555, 555, 567, 567, 576, 576, 714, 714, 783, 783]}, "dispersion_cm-1": {"(ζ, 0, 0)": {"ζ = 0": [0, 0, 0, 85, 92, 123, 124, 128, 134, 140, 147, 164, 176, 178, 192, 193, 206, 207, 212, 219, 227, 241, 251, 256, 262, 267, 267, 270, 274, 289, 302, 306, 306, 316, 329, 350, 358, 368, 412, 421, 422, 434, 447, 452, 460, 463, 470, 480, 526, 529, 537, 551, 566, 567, 572, 613, 654, 748, 779, 780], "ζ = 1/4*": [62, 74, 82, 99, 109, 110, 112, 119, 142, 146, 149, 158, 163, 177, 181, 191, 193, 200, 212, 220, 229, 241, 248, 254, 257, 268, 275, 284, 294, 296, 301, 306, 310, 321, 327, 346, 362, 371, 396, 403, 422, 423, 440, 443, 465, 466, 477, 481, 529, 537, 540, 544, 557, 573, 576, 595, 689, 738, 778, 784], "ζ = 1/2": [60, 93, 97, 99, 100, 107, 107, 115, 123, 126, 150, 164, 173, 177, 186, 192, 197, 203, 225, 228, 232, 236, 238, 253, 259, 268, 281, 290, 292, 299, 311, 315, 319, 321, 321, 329, 365, 375, 387, 388, 419, 424, 438, 446, 446, 465, 483, 490, 526, 542, 545, 546, 563, 566, 578, 579, 715, 726, 783, 784]}, "(0, ζ, 0)": {"ζ = 0": [0, 0, 0, 87, 90, 123, 123, 129, 135, 140, 147, 164, 178, 192, 192, 193, 197, 212, 218, 219, 228, 228, 246, 251, 256, 262, 268, 271, 274, 287, 289, 306, 314, 316, 330, 356, 368, 369, 410, 412, 422, 435, 447, 449, 452, 460, 463, 480, 519, 537, 541, 566, 567, 569, 583, 613, 654, 741, 779, 780], "ζ = 1/4*": [54, 60, 92, 101, 106, 109, 119, 131, 135, 140, 148, 155, 166, 185, 186, 190, 192, 209, 214, 219, 231, 239, 242, 243, 256, 267, 276, 276, 289, 293, 297, 303, 320, 331, 332, 351, 367, 370, 397, 404, 425, 426, 436, 448, 461, 463, 465, 479, 523, 536, 547, 562, 565, 572, 586, 604, 674, 734, 779, 782], "ζ = 1/2": [84, 84, 88, 88, 113, 113, 134, 134, 142, 142, 149, 149, 164, 164, 188, 188, 203, 203, 221, 221, 225, 225, 259, 259, 268, 268, 274, 274, 290, 290, 304, 304, 331, 331, 343, 343, 376, 376, 381, 381, 426, 426, 437, 437, 465, 465, 473, 473, 531, 531, 557, 557, 574, 574, 584, 584, 711, 711, 781, 781]}, "(0, 0, ζ)": {"ζ = 0": [0, 0, 0, 85, 119, 123, 128, 132, 134, 140, 147, 169, 176, 178, 192, 193, 195, 207, 212, 219, 227, 245, 251, 256, 262, 267, 268, 272, 274, 289, 295, 302, 306, 317, 329, 350, 365, 369, 412, 421, 422, 430, 442, 447, 452, 460, 463, 480, 526, 535, 537, 566, 567, 572, 573, 613, 654, 731, 779, 780], "ζ = 1/4*": [38, 43, 73, 87, 102, 106, 118, 134, 135, 148, 156, 170, 176, 186, 193, 196, 198, 204, 206, 221, 225, 237, 245, 253, 258, 261, 271, 275, 276, 289, 293, 308, 310, 318, 334, 357, 358, 369, 405, 408, 432, 434, 443, 451, 453, 461, 461, 477, 527, 534, 538, 562, 568, 572, 574, 595, 677, 725, 780, 781], "ζ = 1/2": [70, 70, 79, 79, 100, 100, 123, 123, 153, 153, 157, 157, 175, 175, 198, 198, 208, 208, 222, 222, 222, 222, 239, 239, 256, 256, 273, 273, 284, 284, 304, 304, 316, 316, 345, 345, 370, 370, 396, 396, 437, 437, 447, 447, 458, 458, 468, 468, 531, 531, 548, 548, 571, 571, 580, 580, 707, 707, 780, 780]}}, "density_of_states": {"bin_width_cm-1": 40, "percent_of_modes": [0, 2, 9, 9, 9, 8, 9, 9, 5, 5, 7, 7, 1, 7, 6, 1, 1, 2, 1, 3]}, "mean_frequency_cm-1": 334, "mean_frequency_by_element_cm-1": {"Ca": 218, "Mo": 258, "O": 405}, "debye_temperature_of_the_mean_frequency_K": 642, "widest_gap_cm-1": 34, "branch_groups": [{"branches": 48, "range_cm-1": [0, 490], "kinetic_energy_percent": {"O": 52, "Ca": 37, "Mo": 11}}, {"branches": 8, "range_cm-1": [519, 620], "kinetic_energy_percent": {"O": 94}}, {"branches": 2, "range_cm-1": [654, 749], "kinetic_energy_percent": {"O": 86, "Mo": 11}}, {"branches": 2, "range_cm-1": [778, 785], "kinetic_energy_percent": {"O": 99}}], "zero_point_energy_meV_per_atom": 62.2, "vibrational_free_energy_meV_per_atom": {"50 K": 62, "100 K": 61, "200 K": 51, "298 K": 34, "600 K": -55, "1000 K": -230}, "vibrational_entropy_J_per_K_mol_atoms": {"50 K": 1.1, "100 K": 4.8, "200 K": 13.1, "298 K": 20.3, "600 K": 35.5, "1000 K": 47.7}, "isochoric_heat_capacity_J_per_K_mol_atoms": {"50 K": 2.8, "100 K": 8.3, "200 K": 15.9, "298 K": 19.7, "600 K": 23.3, "1000 K": 24.3}, "isochoric_specific_heat_at_298_K_J_per_g_K": 0.63, "mean_on_site_force_constant_N_per_m": {"Ca": 136, "Mo": 533, "O": 187}, "rms_displacement_along_one_axis_at_298_K_Å": {"Ca": 0.089, "Mo": 0.063, "O": 0.094}, "rms_displacement_along_one_axis_at_0_K_Å": {"Ca": 0.049, "Mo": 0.032, "O": 0.06}, "rms_displacement_by_axis_at_298_K_Å": {"Ca": {"a": 0.089, "b": 0.08, "c": 0.096}, "Mo": {"a": 0.063, "b": 0.061, "c": 0.063}, "O": {"a": 0.093, "b": 0.089, "c": 0.099}}}, "ground_state": {"method": "r²SCAN", "program": "dft", "energy_above_hull_meV_per_atom": 8, "magnetic_order": "none"}, "notes_on_the_results": {"notes": ["The optical frequencies at Γ are without the shift of the longitudinal modes, which takes none above the highest.", "The zone's boundary is listed only where a wave doubles the cell. The softest mode there has 51% of its kinetic energy on O and 49% on Ca.", "The remaining notes are on the crystal's structure and ground state.", "The crystal lies 8 meV per atom above another structure of this formula, one from Alexandria in space group R-3."]}, "run_times": {"this_property": ["r²SCAN single point (20 atoms, 64 k-points): 23 s on 4 vCPUs (AMD EPYC).", "r²SCAN single point, 145 runs: from 8 s (20 atoms, 64 k-points) to 30 s (40 atoms, 32 k-points) on 16 vCPUs (AMD EPYC), summing to 45 min.", "r²SCAN DFPT permittivity and Born charges with their ground state (20 atoms, 36 k-points, further k-points of its own for the field's response): 25 s on 16 vCPUs (AMD EPYC).", "phonopy, phonon spectrum and thermal properties from given force constants (20 atoms): 15 s on 4 vCPUs (Intel Xeon).", "phonopy, phonon density of states from given force constants (20 atoms): 5 s on 4 vCPUs (Intel Xeon).", "phonopy, phonon dispersion from given force constants (20 atoms): 2 s on 4 vCPUs (Intel Xeon).", "Together these used 12 vCPU-hours."]}}